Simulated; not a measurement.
{"formula": "Li2MoF6", "space_group": "P4_2/mnm", "property": "electric field gradients and quadrupole couplings", "method": {"name": "r²SCAN+U (U = 2.7 eV on Mo)", "program": "dft", "known_error": "In our tests on 74 crystals, none a known magnet or with a U, 83 quadrupole couplings lay typically 10% from the measured ones, but small ones can be far off, and in four salts with nearly degenerate d orbitals Fe's Mössbauer splittings were mostly 1.6 to 3 times too large."}, "notes": ["The gradients are for atoms at rest. Vzz is the tensor's principal value of largest size. A coupling is the size of eQVzz/h, for the isotope's tabulated quadrupole moment Q (Stone, IAEA, INDC(NDS)-0833, 2021). A site's number counts its element's sites in the structure's order.", "The gradients are those of the magnetic state, whose order, uneven filling of the orbitals or slight distortion can give a site a gradient or an asymmetry that the structure's symmetry forbids. Where it makes a site's atoms differ, the largest is given. An NQR line leaves out the hyperfine field of that order, which would split it.", "The remaining notes are on the crystal's structure and ground state.", "The gap in r²SCAN+U may be too narrow, but a U on Mo or W can also open a gap in a crystal that is really a metal.", "r²SCAN+U can choose the wrong magnetic order, or give one to a crystal that really has none."], "caution": "Some of these results are doubtful; see the notes after them.", "structure": {"cell": {"a": 4.644, "c": 9.221}, "sites": [["Li", "4e", 0, 0, 0.3356], ["Mo", "2a", 0, 0, 0], ["F", "4f", 0.2971, 0.2971, 0], ["F", "8j", 0.3051, 0.3051, 0.3367]], "relaxed_in": "r²SCAN+U (U = 2.7 eV on Mo)", "starting_structure": "a measured one from the Crystallography Open Database"}, "values": {"sites": {"Li": {"Vzz_1e21_V_per_m2": -0.055, "asymmetry": 0.03, "Vzz_axis": "at right angles to c (towards a neighbouring F)", "isotope": "7Li", "quadrupole_coupling_size_MHz": 0.053, "highest_NQR_line_MHz": 0.026}, "Mo": {"Vzz_1e21_V_per_m2": -15.7, "asymmetry": 0.08, "isotope": "95Mo", "quadrupole_coupling_size_MHz": 8.37, "highest_NQR_line_MHz": 2.51}, "F1": {"Vzz_1e21_V_per_m2": 7.76, "asymmetry": 0.96}, "F2": {"Vzz_1e21_V_per_m2": 7.97, "asymmetry": 0.03}}}, "ground_state": {"method": "r²SCAN+U", "program": "dft", "energy_above_hull_meV_per_atom": 0, "magnetic_order": "ferromagnetic", "kind_of_order_is_decided_in_this_method": false}, "notes_on_the_results": {"notes": ["Among the atoms of Li, Vzz lies along 2 different directions.", "Where the asymmetry is near 1, Vzz's sign and axis say little.", "The remaining notes are on the crystal's structure and ground state.", "The magnetic order is undecided, since the lowest states are too close to rank with confidence.", "The gap depends on the order: in r²SCAN+U and on the same k-points, another state, with opposed spins and no net moment, has a gap that is 0.08 eV wider.", "The electrons with a U may settle in several states, and this is the lowest that a search found in this cell."]}, "run_times": {"this_property": ["r²SCAN+U single point with electric field gradients (18 atoms, 192 k-points, spin-polarised): 32 s on 4 vCPUs (AMD EPYC)."]}}